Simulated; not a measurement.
{"formula": "CdF2", "space_group": "Fm-3m", "property": "relaxed structure and ground state", "method": {"name": "r²SCAN0", "program": "dft", "in_general": "The crystal is relaxed with density functional theory in a plane-wave PAW code, using r²SCAN0, a hybrid of r²SCAN with a quarter of exact exchange, with spin. DFT starts from a learned potential's guess (PET-MAD or PET-OMat) where that lies near the starting structure, and from the starting structure too where the guess goes far. A few collinear magnetic orders are tried wherever a moment survives, and the relaxation keeps the starting symmetry unless such an order lowers it. All this is at 0 K, for perfectly ordered crystals, without zero-point energy, spin–orbit coupling, a Hubbard U or long-range dispersion forces. Here r²SCAN relaxes each crystal first and searches its magnetic orders. r²SCAN0 then relaxes it again on a coarser k-mesh, and its energy is corrected to the usual mesh by the change that r²SCAN shows between the two. In HSE06, where we tested it, that leaves an error of about 2 meV per atom in an insulator, and up to 20 in a metal. Where both functionals give a crystal no moments and a gap of over 0.15 eV, and r²SCAN shows that the coarser mesh displaces its structure, that is corrected in the same way."}, "values": {"volume_Å3_per_atom": 12.83, "density_g_per_cm3": 6.49, "formation_energy_eV_per_atom": -2.575, "band_gap_eV": 6.49, "least_direct_gap_eV": 7.06, "magnetic_order": "none"}, "structure": {"cell": {"a": 5.36}, "sites": [["Cd", "4a", 0, 0, 0], ["F", "8c", 0.25, 0.25, 0.25]], "relaxed_in": "r²SCAN0", "starting_structure": "a measured one from the Crystallography Open Database", "before_relaxation": {"space_group": "Fm-3m", "cell": {"a": 5.388}, "sites": [["Cd", "4a", 0, 0, 0], ["F", "8c", 0.25, 0.25, 0.25]]}}, "measured": ["Measured at an unlisted temperature: a = 5.388 Å (Wyckoff, Crystal Structures, volume 1, 1963; COD 9009006). The relaxed volume is 1.6% smaller."], "notes_on_the_results": {"notes": ["Relaxed CdF₂: space group Fm-3m, 3 atoms in the primitive cell, 12.83 Å³ per atom, 6.49 g/cm³", "Neighbours: Cd has 8 F at 2.32 Å [CdF₈ cube]. F has 4 Cd at 2.32 Å. The shortest Cd–Cd distance is 3.79 Å.", "Formation energy: −2.575 eV per atom, from hcp Cd (space group P6_3/mmc) and F₂ molecules.", "Magnetism: no moments.", "r²SCAN had relaxed the crystal to 13.04 Å³ per atom.", "Band gap (r²SCAN0): 6.49 eV, indirect, from W to Γ. The least direct gap is 7.06 eV, at Γ. On this structure r²SCAN's gap is 3.85 eV, and its least direct gap is 4.34 eV."]}, "run_times": {"this_calculation": ["r²SCAN single point, 4 runs (3 atoms): from 1 s to 4 s (both of those: 1,024 k-points) on 4 vCPUs (Intel Xeon), summing to 8 s.", "r²SCAN relaxation (3 atoms, 6×6×6 k-mesh, 3 steps): 2 s on 4 vCPUs (Intel Xeon).", "r²SCAN0 relaxation (3 atoms, 4×4×4 k-mesh, 3 steps): 6 s on 16 vCPUs (Intel Xeon).", "r²SCAN single point with band energies, 2 runs (3 atoms, 6×6×6 k-mesh): 1 s (bands at 68 k-points) and 1 s (bands at 15 k-points) on 4 vCPUs (Intel Xeon).", "r²SCAN0 single point with band energies (3 atoms, 5×5×5 k-mesh, bands at 1 k-point): 3 s on 16 vCPUs (Intel Xeon).", "Together these used 3.2 vCPU-minutes."]}}